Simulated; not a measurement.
{"step": "Si• + H₂ → Si–H + H", "site": "a dangling bond on Si, backed by three Si (a centre of the Pb family)", "place": "0.7 Å into the Si₀.₇₅Ge₀.₂₅ from interface 2, strained Si₀.₇₅Ge₀.₂₅(110) under SiO₂", "stack": "SiO₂ on strained Si₀.₇₅Ge₀.₂₅(110)", "series": ["a molecule that passivates one dangling bond and frees an H atom (at H124, a dangling bond on Si, backed by three Si (a centre of the Pb family)) in a stack of SiO₂ on strained Si₀.₇₅Ge₀.₂₅(110), by the molecule", "the step X• + H₂ → X–H + H (X is the site's own atom), at the dangling bonds in a stack of SiO₂ on strained Si₀.₇₅Ge₀.₂₅(110)", "X• + H₂ → X–H + H (X is the site's own atom), at the dangling bond that H124 leaves in a stack of SiO₂ on Si(110), and in stacks of the same bonding, by the channel's share of Ge"], "model": "The clean cell has 231 atoms and is 10.9 × 11.5 Å in the plane. It repeats 19 Å of Si₀.₇₅Ge₀.₂₅ and 12 Å of amorphous SiO₂, with no vacuum. In the plane the Si₀.₇₅Ge₀.₂₅ has r²SCAN's lattice constant of Si (a = 5.444 Å). The alloy has its share of Ge in each plane, at random, but its atoms that bond to the film's anions are all Si, and so are those that bear H. Its band edges are those of a 16-atom cell, which in r²SCAN lay within 0.06 eV (about 10% of the gap) of the mean of six random 64-atom ones. The film is one small, fully bonded network of about 2.3 g/cm³, which stands in for the glass. The channel's atoms with one, two and three bonds to O number 10, 1 and 0 at interface 1, and 10, 0 and 0 at interface 2. The cell has the bonds of a model of SiO₂ on Si(110). That is one of 48 networks that were annealed by switching bonds under a model of springs, with six H atoms on chosen sorts of site. The learned potential PET-MAD relaxed the lowest, and r²SCAN chose among eight for a low energy, a clean gap, a small field in the channel and a usual density. The cell was aged until 47 anneals and pushes with PET-MAD proposed nothing that r²SCAN put 0.01 eV lower. r²SCAN then relaxed its atoms and its period. A real interface has many local structures, and this is only one.", "method": "Plane-wave PAW DFT in our DFT code, with waves that fade out about a cutoff of 510 eV and end at 561, the one k-point (¼, ¼, ¼) and 0.01 eV of Gaussian smearing. A model of springs sketched routes for this step, with its possible partners and the sides from which they meet. A learned potential followed those, and proposed 2 routes. The meta-GGA r²SCAN took a single point at each one's top, and relaxed the ends of each, with all atoms free in a fixed lattice. It ran a climbing-image nudged elastic band of five inner images on 2 of them, and the one with about the lowest top is given, with a preference for the named bonds and for low ends. The screened hybrid HSE06 then relaxed that route's ends and band again. The values in the double range-separated hybrid HISS and the long-range corrected hybrid LC-ωPBE are single points on HSE06's structures. The values in r²SCAN+rVV10 and the GGA RPBE are single points on r²SCAN's structures. The periodic images of each stage's fitted dipole are removed by this study's own model of layered dielectrics. Every functional's start, top and end were solved with a search for lower electronic states. This is one step at one site of one model, and another mechanism can be lower. The energies have no vibrations, tunnelling or temperature.", "known_errors": "Against 10 measured activation energies of H₂'s reaction with dangling bonds and of the H's loss, with zero-point terms, HSE06 was 0.35 eV off on average (16% of their size). That missed our marks, but beat predicting no change between like cases. The others' mean misses were: HISS 0.36 eV (17%), r²SCAN 0.39 eV (18%). At the Si and Ge of a channel, its barriers counted from H₂ in the gas were on average 0.33 eV too low (21%), and its energies to free an H atom 0.48 eV too high (18%). Some of the measured barriers count from H₂ dissolved in the oxide, which could move that first error by 0.1 eV (6%) either way. Those are all in Si, SiGe, SiC or SiO₂, and no other material's, passivant's or step's energy was checked. In 162 cases drawn at random, a wider search from another seed found a top over 0.1 eV lower in r²SCAN for 11, by up to 1.05 eV (65% of its barrier). In 124 cases, VASP's r²SCAN barrier on the same structures differed by 0.01 eV on average (0.9%). A site alone was relaxed once from the clean stack's structure, with no search for lower forms. ", "notes": ["In HSE06 and r²SCAN the H that is given off ends bonded to Si19, and not as a free atom."], "conventions": "The reaction energy is the end's less the start's. Each is this route's own local minimum, with the reactants or the products side by side, and their lowest form can lie well under it. Atoms keep their numbers in the clean stack, but for added ones and the site's own H, which follow those, and z runs across the layers. Each near atom is given in one periodic image, so a bond may cross the cell's edge. An IAO charge is an atom's charge in our DFT code's intrinsic atomic orbitals.", "bonds_in_HSE06": {"broken": ["H232–H233"], "formed": ["Si8–H232", "Si19–H233"]}, "barrier_eV": {"HSE06": 0.98, "HISS": 1.09, "LC-ωPBE": 1.08, "r²SCAN": 1.01, "r²SCAN+rVV10": 1.01, "RPBE": 0.9}, "reverse_barrier_eV": {"HSE06": 0.58, "HISS": 0.56, "LC-ωPBE": 0.51, "r²SCAN": 0.61, "r²SCAN+rVV10": 0.6, "RPBE": 0.64}, "reaction_energy_eV": {"HSE06": 0.41, "HISS": 0.54, "LC-ωPBE": 0.58, "r²SCAN": 0.4, "r²SCAN+rVV10": 0.41, "RPBE": 0.26}, "eV over the neutral dangling bond alone and H₂ in the gas": {"start": {"HSE06": 0.52, "HISS": 0.46, "LC-ωPBE": 0.5, "r²SCAN": 0.47, "r²SCAN+rVV10": 0.37, "RPBE": 0.86}, "top": {"HSE06": 1.5, "HISS": 1.55, "LC-ωPBE": 1.58, "r²SCAN": 1.48, "r²SCAN+rVV10": 1.38, "RPBE": 1.76}, "end": {"HSE06": 0.93, "HISS": 0.99, "LC-ωPBE": 1.07, "r²SCAN": 0.87, "r²SCAN+rVV10": 0.78, "RPBE": 1.12}}, "eV over the neutral passivated site alone and a free H atom": {"start": {"HSE06": -0.66, "HISS": -0.65, "LC-ωPBE": -0.54, "r²SCAN": -0.83, "r²SCAN+rVV10": -0.9, "RPBE": -0.57}, "top": {"HSE06": 0.32, "HISS": 0.44, "LC-ωPBE": 0.55, "r²SCAN": 0.17, "r²SCAN+rVV10": 0.11, "RPBE": 0.33}, "end": {"HSE06": -0.26, "HISS": -0.11, "LC-ωPBE": 0.04, "r²SCAN": -0.44, "r²SCAN+rVV10": -0.49, "RPBE": -0.32}}, "reaction_energy_between_the_separated_parts_eV": {"HSE06": 1.18, "HISS": 1.1, "LC-ωPBE": 1.03, "r²SCAN": 1.3, "r²SCAN+rVV10": 1.27, "RPBE": 1.44}, "agreement_of_the_functionals": {"spread_of_the_barrier": "0.19 eV, or 19% of HSE06's barrier", "all_give_the_reaction_energy_one_sign": true}, "paths": {"HSE06": {"distance_along_it_angstrom": [0.0, 0.33, 1.37, 2.67, 3.67, 4.53, 5.4], "uncorrected_energy_eV": [0.0, 0.01, 0.1, 0.48, 0.98, 0.43, 0.4], "lengths_angstrom": {"Si8–H232": [2.74, 2.73, 2.26, 2.06, 1.56, 1.48, 1.48], "Si19–H233": [4.14, 4.14, 3.92, 3.13, 2.29, 1.61, 1.59], "H232–H233": [0.74, 0.74, 0.75, 0.76, 1.19, 2.18, 2.31]}}, "r²SCAN": {"distance_along_it_angstrom": [0.0, 0.61, 1.47, 2.18, 2.86, 3.48, 4.46], "uncorrected_energy_eV": [0.0, 0.04, 0.21, 0.43, 0.61, 1.01, 0.4], "lengths_angstrom": {"Si8–H232": [2.74, 2.43, 2.12, 2.05, 1.98, 1.56, 1.48], "Si19–H233": [4.19, 4.1, 3.72, 3.28, 2.75, 2.24, 1.58], "H232–H233": [0.74, 0.74, 0.75, 0.76, 0.76, 1.14, 2.26]}}}, "hydrogen's_vibrations_in_r²SCAN": {"moving_atoms_with_all_others_held": ["H232", "H233"], "harmonic_modes_per_cm": {"start": [219, 301, 364, 442, 647, 4452], "top": ["1184i", 428, 509, 558, 750, 1827], "end": [355, 534, 651, 728, 1571, 2198], "H₂ in the gas": [4437]}, "zero_point_energy_to_add_eV": {"barrier": {"H": -0.146, "D": -0.103}, "top_over_H₂_in_the_gas": {"H": -0.02, "D": -0.02}, "reverse_barrier": {"H": -0.122, "D": -0.086}, "reaction_energy": {"H": -0.024, "D": -0.017}}}, "rates": {"about": "Estimates as (kT/h) exp(−barrier/kT), with any zero-point term above, and with no entropy or tunnelling. They are for atoms that already lie as at that end, so the supply of a reactant isn't in them. A barrier under 0.15 eV has none, nor has a path with no top between its ends, or an end that is held or that lies over a dip. The isotope ratio is from the harmonic partition functions of the modes above. An error of 0.1 eV is a factor of 18 at 125 °C, and of 6 at 400 °C.", "forward at 125 °C": {"log10_per_second": {"HSE06": 2.4, "HISS": 1.0, "LC-ωPBE": 1.1, "r²SCAN": 2.0, "r²SCAN+rVV10": 2.0, "RPBE": 3.4}, "spread_in_decades": 2.4, "rate_over_that_with_D_for_every_moving_H": 5.1}, "forward at 400 °C": {"log10_per_second": {"HSE06": 6.9, "HISS": 6.1, "LC-ωPBE": 6.2, "r²SCAN": 6.7, "r²SCAN+rVV10": 6.7, "RPBE": 7.5}, "spread_in_decades": 1.4, "rate_over_that_with_D_for_every_moving_H": 3.0}, "reverse at 125 °C": {"log10_per_second": {"HSE06": 7.1, "HISS": 7.4, "LC-ωPBE": 8.0, "r²SCAN": 6.7, "r²SCAN+rVV10": 6.9, "RPBE": 6.4}, "spread_in_decades": 1.6, "rate_over_that_with_D_for_every_moving_H": 2.9}, "reverse at 400 °C": {"log10_per_second": {"HSE06": 9.7, "HISS": 9.9, "LC-ωPBE": 10.2, "r²SCAN": 9.5, "r²SCAN+rVV10": 9.6, "RPBE": 9.3}, "spread_in_decades": 0.9, "rate_over_that_with_D_for_every_moving_H": 1.9}}, "electrons_in_HSE06": {"gap of Si₀.₇₅Ge₀.₂₅, eV": 0.9, "start": {"iao_charges": {"H232": -0.01, "H233": 0.02, "Si8": -0.1}, "hirshfeld_spins": {"Si8": 0.52}, "localised orbitals over the valence edge of Si₀.₇₅Ge₀.₂₅": [{"eV": -0.04, "spin": "up", "filling": 1.0, "largest_shares": {"Si8": 0.34}}, {"eV": 1.28, "spin": "down", "filling": 0.0, "largest_shares": {"Si8": 0.22, "Si19": 0.04}}]}, "top": {"iao_charges": {"H232": 0.0, "H233": -0.02, "Si8": 0.02}, "hirshfeld_spins": {"H233": 0.31, "Si8": 0.16, "H232": 0.06}, "localised orbitals over the valence edge of Si₀.₇₅Ge₀.₂₅": [{"eV": -0.23, "spin": "up", "filling": 1.0, "largest_shares": {"H233": 0.27, "Si8": 0.1, "H232": 0.1}}]}, "end": {"iao_charges": {"H232": -0.05, "H233": -0.04, "Si8": 0.04}, "hirshfeld_spins": {"Ge35": 0.17, "H233": 0.17, "Si19": 0.1, "Ge20": 0.07}, "localised orbitals over the valence edge of Si₀.₇₅Ge₀.₂₅": [{"eV": 0.66, "spin": "down", "filling": 0.0, "largest_shares": {"H233": 0.17, "Ge35": 0.14, "Si19": 0.07, "Ge20": 0.06}}]}}, "ends_in_HSE06": {"start": [{"atom": "H232", "bonds_angstrom": {"H233": 0.74}}, {"atom": "H233", "bonds_angstrom": {"H232": 0.74}}, {"atom": "Si8", "bonds_angstrom": {"Si19": 2.308, "Si4": 2.32, "Si9": 2.328}, "bond_angles_degrees": [109.9, 112.4, 118.5]}], "end": [{"atom": "H232", "bonds_angstrom": {"Si8": 1.48}}, {"atom": "H233", "bonds_angstrom": {"Si19": 1.592}}, {"atom": "Si8", "bonds_angstrom": {"H232": 1.48, "Si4": 2.331, "Si9": 2.342, "Si19": 2.365}, "bond_angles_degrees": [106.0, 106.8, 108.2, 108.3, 109.4, 117.7]}]}, "near_atoms_in_HSE06_angstrom": {"start": {"H233": [-0.55, 0.08, -2.06], "H232": [-1.22, 0.12, -2.37], "Si8": [-2.22, -0.08, 0.17], "O219": [0.73, 1.74, -1.14], "Si19": [-0.9, -0.05, 2.06], "O200": [0.69, -1.85, -1.13], "Si6": [1.72, 1.84, 0.19], "Si12": [1.78, -1.92, 0.13], "Si15": [0.45, 1.85, 2.12], "Ge20": [0.49, -1.96, 2.11], "Si11": [3.14, -0.01, 0.11], "Si135": [0.05, 2.92, -2.01], "Si144": [-0.02, -2.93, -2.1], "O169": [-0.98, -2.16, -3.16], "Si4": [-3.37, 1.92, -0.03], "Si9": [-3.42, -2.07, -0.04], "O196": [-0.96, 2.39, -3.15], "O192": [-3.62, -0.16, -2.83], "O208": [0.59, -0.67, -4.58], "O216": [-4.05, 2.08, -1.53], "Si147": [-0.68, -1.63, -4.66], "O184": [-4.24, -2.27, -1.45], "Si152": [-4.18, 1.35, -2.96], "Si151": [-2.1, 3.11, -4.02], "O211": [-3.35, 2.09, -4.12], "O215": [-1.82, -0.8, -5.46]}, "top, those over 0.1 Å from the start": {"H233": [0.0, 0.0, 0.0], "H232": [-0.92, -0.05, -0.76], "O219": [0.8, 1.75, -1.23], "O169": [-0.92, -1.98, -3.11], "O208": [0.58, -0.58, -4.71]}, "end, those over 0.1 Å from the start": {"H233": [0.11, -0.07, 0.56], "H232": [-1.36, -0.05, -1.22], "Si8": [-2.23, -0.07, -0.02], "Si19": [-0.8, -0.05, 1.86], "Si144": [-0.01, -2.82, -2.1], "O169": [-0.9, -1.92, -3.11], "O196": [-1.02, 2.26, -3.1], "O208": [0.54, -0.53, -4.77]}}, "other_routes_in_r²SCAN": ["Its top lies 0.00 eV over the given one's."], "run_times": ["r²SCAN relaxation in our DFT code (231 atoms): 51 s on 16 vCPUs (AMD EPYC).", "r²SCAN single point with a search for lower states in our DFT code, 5 runs (230 to 232 atoms): 148 to 201 s each on 16 vCPUs (AMD EPYC).", "sketches of the reaction's routes from a model of springs: 3 s on 2 vCPUs (AMD EPYC).", "searches for saddles and their ends with a learned potential, and not DFT (232 atoms): 4 s on one shared H100.", "r²SCAN single point in our DFT code, 2 runs (232 atoms): 62 s each on 16 vCPUs (AMD EPYC).", "r²SCAN relaxation of a reaction's end in our DFT code, 6 runs (230 to 232 atoms): 125 to 816 s each on 16 vCPUs (AMD EPYC, Intel Xeon).", "r²SCAN elastic band in our DFT code, 2 runs (232 atoms): 1,261 to 2,429 s each on 32 vCPUs (Intel Xeon).", "HSE06 relaxation in our DFT code (231 atoms): 279 s on 16 vCPUs (AMD EPYC).", "HSE06 single point with a search for lower states in our DFT code, 5 runs (230 to 232 atoms): 30 to 41 s each on one H200.", "HSE06 relaxation of a reaction's end in our DFT code, 3 runs (230 to 232 atoms): 19 to 21 s each on one H200.", "HSE06 elastic band in our DFT code (232 atoms): 217 s on one H200.", "HISS single point with a search for lower states in our DFT code, 5 runs (230 to 232 atoms): 45 to 55 s each on one H200.", "RPBE single point with a search for lower states in our DFT code, 5 runs (230 to 232 atoms): 116 to 291 s each on 16 vCPUs (AMD EPYC, Intel Xeon).", "r²SCAN+rVV10 single point with a search for lower states in our DFT code, 5 runs (230 to 232 atoms): 125 to 336 s each on 16 vCPUs (AMD EPYC, Intel Xeon).", "LC-ωPBE single point with a search for lower states in our DFT code, 5 runs (230 to 232 atoms): 68 to 97 s each on one H200.", "r²SCAN displacements of hydrogen in our DFT code, 3 runs (232 atoms): 517 to 875 s each on 16 vCPUs (AMD EPYC, Intel Xeon)."]}